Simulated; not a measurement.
{"step": "Si–H–Si → Si–Si + H on a nearby anion, in a cell of charge +1", "site": "a vacancy of O", "place": "3.2 Å into the amorphous SiO₂ from interface 1, monolayer MoS₂ under amorphous SiO₂", "stack": "amorphous SiO₂ on monolayer MoS₂", "series": ["the reactions of one O vacancy (at O106, a vacancy of O) in a stack of amorphous SiO₂ on monolayer MoS₂, by the reagent", "the step Si–H–Si → Si–Si + H on a nearby anion, in a cell of charge +1, at the O vacancy of amorphous SiO₂ in a stack of amorphous SiO₂ on monolayer MoS₂, by its depth at interface 1, monolayer MoS₂ under amorphous SiO₂"], "model": "The clean cell has 183 atoms and is 12.7 × 11.0 Å in the plane. It repeats 6 Å of monolayer MoS₂ and 16 Å of amorphous SiO₂, with no vacuum. The periodic stack alternates unstrained monolayer MoS₂ with amorphous SiO₂, whose outermost O atoms are 14 Å apart, across van der Waals gaps. The oxide's faces have 2.9 hydroxyl groups per nm². The oxide was melted and quenched alone, between flat walls, on the learned potential NEP89, and then annealed on the learned potential PET-MAD, while a restraint kept the film from polarising along the normal. This one was chosen from 8 that r²SCAN+rVV10 relaxed, by their energies, gaps, built-in fields and odd coordinations. r²SCAN+rVV10 aged it by keeping whichever of 84 local disturbances lowered it, and relaxed its atoms and its period. It is one model of many possible local structures.", "method": "Plane-wave PAW DFT in our DFT code, with waves that fade out about a cutoff of 510 eV and end at 561, the one k-point (¼, ¼, ¼) and 0.01 eV of Gaussian smearing. A model of springs sketched routes for this step, with its possible partners and the sides from which they meet. A learned potential followed those, and proposed 4 routes. The meta-GGA r²SCAN took a single point at each one's top, and relaxed the ends of each, with all atoms free in a fixed lattice. It ran a climbing-image nudged elastic band of five inner images on 3 of them, and the one with about the lowest top is given, with a preference for the named bonds and for low ends. The screened hybrid HSE06 then relaxed that route's ends and band again. The values in the double range-separated hybrid HISS are single points on HSE06's structures. In this stack r²SCAN has rVV10 and HSE06 has D3(BJ), and the others have no dispersion. A charge's periodic images are removed by this study's own solution of Komsa and Pasquarello's model for layered dielectrics. A band edge is the bulk's in the same functional, lined up by the potential in its layer. In the model that corrects for periodic images, the sheet has its bulk crystal's permittivities over one layer's spacing, and a further 0.6 Å of vacuum, with smoothed edges, parts it from the insulator on each side. That width was fitted to the far atoms' potentials in 58 charged states of such stacks with glasses, and in five with h-BN. Every functional's start, top and end were solved with a search for lower electronic states. This is one step at one site of one model, and another mechanism can be lower. The energies have no vibrations, tunnelling or temperature.", "known_errors": "Against 10 measured activation energies of H₂'s reaction with dangling bonds and of the H's loss, with zero-point terms, HSE06 was 0.35 eV off on average (16% of their size). That missed our marks, but beat predicting no change between like cases. The others' mean misses were: HISS 0.36 eV (17%), r²SCAN 0.39 eV (18%). At the Si and Ge of a channel, its barriers counted from H₂ in the gas were on average 0.33 eV too low (21%), and its energies to free an H atom 0.48 eV too high (18%). Some of the measured barriers count from H₂ dissolved in the oxide, which could move that first error by 0.1 eV (6%) either way. Those are all in Si, SiGe, SiC or SiO₂, and no other material's, passivant's or step's energy was checked. In 162 cases drawn at random, a wider search from another seed found a top over 0.1 eV lower in r²SCAN for 11, by up to 1.05 eV (65% of its barrier). In 124 cases, VASP's r²SCAN barrier on the same structures differed by 0.01 eV on average (0.9%).", "notes": ["In r²SCAN another route's end, with the products placed otherwise, lies 0.32 eV under this one's, so the barrier from there is that much higher."], "conventions": "The reaction energy is the end's less the start's. Each is this route's own local minimum, with the reactants or the products side by side, and their lowest form can lie well under it. Atoms keep their numbers in the clean stack, but for added ones and the site's own H, which follow those, and z runs across the layers. Each near atom is given in one periodic image, so a bond may cross the cell's edge. An IAO charge is an atom's charge in our DFT code's intrinsic atomic orbitals. This thin cell's gap is wider than the bulk's, so it can hold a carrier on atoms that it would leave in a thick layer.", "bonds_in_HSE06": {"broken": ["Si67–H184", "Si71–H184"], "formed": ["Si67–Si71", "O159–H184"]}, "barrier_eV": {"HSE06": 2.22, "HISS": 2.39, "r²SCAN": 2.21}, "reverse_barrier_eV": {"HSE06": 1.84, "HISS": 2.01, "r²SCAN": 1.71}, "reaction_energy_eV": {"HSE06": 0.38, "HISS": 0.38, "r²SCAN": 0.5}, "agreement_of_the_functionals": {"spread_of_the_barrier": "0.18 eV, or 8% of HSE06's barrier", "all_give_the_reaction_energy_one_sign": true}, "paths": {"HSE06": {"distance_along_it_angstrom": [0.0, 1.36, 2.56, 4.11, 5.69, 6.65, 7.44], "uncorrected_energy_eV": [0.0, 0.01, 0.04, 2.2, 0.56, 0.41, 0.36], "lengths_angstrom": {"Si67–Si71": [3.26, 3.24, 3.19, 2.71, 2.42, 2.42, 2.43], "Si67–H184": [1.81, 1.79, 1.76, 1.69, 2.34, 2.36, 2.35], "Si71–H184": [1.58, 1.58, 1.58, 1.98, 3.31, 3.8, 4.11], "O159–H184": [2.59, 2.55, 2.48, 1.29, 0.97, 0.97, 0.97]}}, "r²SCAN": {"distance_along_it_angstrom": [0.0, 1.64, 2.99, 4.42, 5.42, 6.46, 7.57], "uncorrected_energy_eV": [0.0, 0.02, 0.08, 2.21, 0.84, 0.58, 0.49], "lengths_angstrom": {"Si67–Si71": [3.26, 3.23, 3.16, 2.7, 2.43, 2.42, 2.44], "Si67–H184": [1.81, 1.78, 1.74, 1.7, 2.26, 2.36, 2.35], "Si71–H184": [1.59, 1.59, 1.57, 1.99, 2.88, 3.62, 4.12], "O159–H184": [2.6, 2.54, 2.45, 1.3, 0.97, 0.97, 0.97]}}}, "hydrogen's_vibrations_in_r²SCAN": {"moving_atoms_with_all_others_held": ["H184"], "harmonic_modes_per_cm": {"start": [817, 938, 1754], "top": ["1325i", 823, 1747], "end": [359, 1102, 3585]}, "zero_point_energy_to_add_eV": {"barrier": {"H": -0.058, "D": -0.041}, "reverse_barrier": {"H": -0.154, "D": -0.109}, "reaction_energy": {"H": 0.095, "D": 0.067}}}, "rates": {"about": "Estimates as (kT/h) exp(−barrier/kT), with any zero-point term above, and with no entropy or tunnelling. They are for atoms that already lie as at that end, so the supply of a reactant isn't in them. A barrier under 0.15 eV has none, nor has a path with no top between its ends, or an end that is held or that lies over a dip. The isotope ratio is from the harmonic partition functions of the modes above. An error of 0.1 eV is a factor of 18 at 125 °C, and of 6 at 400 °C.", "forward at 125 °C": {"log10_per_second": {"HSE06": -14.4, "HISS": -16.6, "r²SCAN": -14.3}, "spread_in_decades": 2.3, "rate_over_that_with_D_for_every_moving_H": 1.7}, "forward at 400 °C": {"log10_per_second": {"HSE06": -3.0, "HISS": -4.3, "r²SCAN": -3.0}, "spread_in_decades": 1.3, "rate_over_that_with_D_for_every_moving_H": 1.5}, "reverse at 125 °C": {"log10_per_second": {"HSE06": -8.4, "HISS": -10.6, "r²SCAN": -6.8}, "spread_in_decades": 3.8, "rate_over_that_with_D_for_every_moving_H": 4.3}, "reverse at 400 °C": {"log10_per_second": {"HSE06": 0.5, "HISS": -0.7, "r²SCAN": 1.5}, "spread_in_decades": 2.2, "rate_over_that_with_D_for_every_moving_H": 2.5}}, "electrons_in_HSE06": {"gap of monolayer MoS₂, eV": 2.12, "start": {"iao_charges": {"H184": -0.24, "Si71": 1.7, "Si67": 1.82, "O159": -0.89}, "localised orbitals over the valence edge of monolayer MoS₂": [{"eV": 2.39, "spin": "both", "filling": 0.0, "largest_shares": {"H184": 0.17, "Si67": 0.14, "Si71": 0.1, "O137": 0.04}}]}, "top": {"iao_charges": {"H184": 0.23, "Si71": 1.4, "Si67": 1.61, "O159": -0.83}, "localised orbitals over the valence edge of monolayer MoS₂": [{"eV": 2.24, "spin": "both", "filling": 0.0, "largest_shares": {"H184": 0.28, "Si67": 0.26, "Si71": 0.1, "O159": 0.07}}]}, "end": {"iao_charges": {"H184": 0.47, "Si71": 1.39, "Si67": 1.39, "O159": -0.76}}}, "ends_in_HSE06": {"start": [{"atom": "H184", "bonds_angstrom": {"Si71": 1.582, "Si67": 1.812}, "bond_angles_degrees": [147.8]}, {"atom": "Si71", "bonds_angstrom": {"H184": 1.582, "O136": 1.603, "O149": 1.609, "O141": 1.621}, "bond_angles_degrees": [104.4, 107.6, 109.8, 109.9, 111.8, 113.0]}, {"atom": "Si67", "bonds_angstrom": {"O137": 1.565, "O159": 1.566, "O134": 1.569, "H184": 1.812}, "bond_angles_degrees": [98.8, 100.0, 102.1, 111.5, 115.0, 124.0]}, {"atom": "O159", "bonds_angstrom": {"Si67": 1.566, "Si80": 1.647}, "bond_angles_degrees": [135.5]}], "end": [{"atom": "H184", "bonds_angstrom": {"O159": 0.968}}, {"atom": "Si71", "bonds_angstrom": {"O149": 1.634, "O136": 1.638, "O141": 1.643, "Si67": 2.431}, "bond_angles_degrees": [102.3, 103.9, 105.6, 106.1, 109.5, 128.5]}, {"atom": "Si67", "bonds_angstrom": {"O137": 1.605, "O134": 1.612, "O159": 1.773, "Si71": 2.431}, "bond_angles_degrees": [95.0, 99.2, 103.6, 111.8, 114.8, 127.7]}, {"atom": "O159", "bonds_angstrom": {"H184": 0.968, "Si80": 1.762, "Si67": 1.773}, "bond_angles_degrees": [110.3, 114.7, 134.0]}]}, "near_atoms_in_HSE06_angstrom": {"start": {"H184": [-0.47, -0.95, -0.22], "O159": [1.89, 0.03, 0.23], "Si67": [1.18, -1.35, 0.42], "Si71": [-2.01, -0.74, 0.08], "O136": [-2.13, 0.39, 1.21], "Si80": [2.0, 1.42, 1.1], "O134": [0.8, -1.6, 1.92], "O149": [-2.77, -0.32, -1.27], "O130": [0.53, 2.05, 1.05], "O137": [1.65, -2.47, -0.56], "O141": [-2.52, -2.2, 0.57], "O142": [2.32, 1.21, 2.67], "O171": [3.13, 2.22, 0.28], "Si56": [-2.94, 1.79, 1.52], "Si74": [0.17, -2.65, 3.01], "O117": [-0.1, -3.98, 2.14], "O112": [-1.19, -1.98, 3.52], "Si75": [-4.42, -0.54, -1.21], "Si84": [2.07, -4.07, -0.79], "O156": [-4.2, 1.97, 0.55], "Si53": [-4.04, -2.08, 1.23], "O98": [-4.71, -0.88, 0.37], "O90": [3.46, -0.98, 3.16], "O132": [-3.76, -1.65, 2.76], "O118": [1.94, -4.73, 0.66], "O163": [-4.74, -1.81, -2.11]}, "top, those over 0.1 Å from the start": {"H184": [0.0, 0.0, 0.0], "O159": [1.26, 0.2, 0.23], "Si67": [0.82, -1.36, 0.58], "Si71": [-1.8, -0.79, 0.2], "O136": [-2.11, 0.29, 1.37], "Si80": [1.9, 1.49, 1.17], "O134": [0.83, -1.4, 2.17], "O149": [-2.58, -0.32, -1.14], "O130": [0.72, 2.55, 1.16], "O137": [1.6, -2.46, -0.23], "O141": [-2.39, -2.26, 0.63], "O142": [2.15, 1.08, 2.7], "O171": [3.18, 1.91, 0.31], "Si56": [-2.93, 1.68, 1.63], "Si74": [0.23, -2.56, 3.18], "O117": [-0.05, -3.71, 2.07], "O112": [-1.15, -2.0, 3.74], "Si75": [-4.22, -0.56, -1.17], "Si84": [1.97, -3.99, -0.76], "O156": [-4.2, 1.87, 0.67], "Si53": [-3.93, -2.15, 1.25], "O98": [-4.61, -0.98, 0.36], "O132": [-3.68, -1.72, 2.79], "O118": [1.34, -5.03, 0.29], "O163": [-4.48, -1.77, -2.19]}, "end, those over 0.1 Å from the start": {"H184": [2.14, 0.08, -0.54], "O159": [1.57, 0.11, 0.24], "Si67": [0.58, -1.34, 0.5], "Si71": [-1.79, -0.87, 0.21], "O136": [-2.11, 0.25, 1.36], "Si80": [1.99, 1.5, 1.24], "O134": [0.78, -1.36, 2.1], "O149": [-2.57, -0.37, -1.13], "O130": [0.69, 2.4, 1.17], "O137": [1.48, -2.4, -0.3], "O141": [-2.48, -2.3, 0.64], "O142": [2.25, 1.14, 2.76], "O171": [3.21, 1.97, 0.31], "Si56": [-2.91, 1.65, 1.62], "Si74": [0.2, -2.51, 3.12], "O117": [-0.08, -3.71, 2.07], "O112": [-1.19, -1.98, 3.69], "Si75": [-4.21, -0.55, -1.17], "Si84": [1.92, -3.93, -0.78], "O156": [-4.18, 1.87, 0.67], "O98": [-4.66, -0.97, 0.36], "O118": [1.37, -4.98, 0.3], "O163": [-4.49, -1.75, -2.19]}}, "other_routes_in_r²SCAN": ["Its top lies 0.12 eV over the given one's.", "Its top lies 0.28 eV over the given one's."], "run_times": ["r²SCAN relaxation in our DFT code (183 atoms): 63 s on 16 vCPUs (AMD EPYC).", "r²SCAN single point with a search for lower states in our DFT code, 4 runs (183 atoms): 199 to 467 s each on 16 vCPUs (AMD EPYC, Intel Xeon).", "sketches of the reaction's routes from a model of springs: 4 s on 2 vCPUs (AMD EPYC).", "searches for saddles and their ends with a learned potential, and not DFT (183 atoms): 15 s on one shared H100.", "r²SCAN single point in our DFT code, 4 runs (183 atoms): 33 to 123 s each on 16 vCPUs (AMD EPYC, Intel Xeon).", "r²SCAN relaxation of a reaction's end in our DFT code, 8 runs (183 atoms): 80 to 284 s each on 16 vCPUs (AMD EPYC, Intel Xeon).", "r²SCAN elastic band in our DFT code, 3 runs (183 atoms): 611 to 2,300 s each on 16 vCPUs (AMD EPYC, Intel Xeon).", "HSE06 relaxation in our DFT code (183 atoms): 453 s on 16 vCPUs (AMD EPYC).", "HSE06 single point with a search for lower states in our DFT code (183 atoms): 909 s on 16 vCPUs (AMD EPYC).", "HSE06 relaxation of a reaction's end in our DFT code, 2 runs (183 atoms): 356 to 1,116 s each on 16 vCPUs (AMD EPYC, Intel Xeon).", "HSE06 elastic band in our DFT code (183 atoms): 3,920 s on 16 vCPUs (Intel Xeon).", "HSE06 single point with a search for lower states in our DFT code, 3 runs (183 atoms): 35 to 36 s each on one H100.", "HISS single point with a search for lower states in our DFT code, 3 runs (183 atoms): 55 to 57 s each on one H100.", "HISS single point with a search for lower states in our DFT code (183 atoms): 1,029 s on 16 vCPUs (AMD EPYC).", "r²SCAN displacements of hydrogen in our DFT code, 3 runs (183 atoms): 150 to 166 s each on 16 vCPUs (AMD EPYC, Intel Xeon)."]}